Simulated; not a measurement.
{"formula": "NiGe2", "space_group": "Cmce", "property": "surface energy and work function", "of": {"face": "(1 0 0)", "terminations": ["2 Ge, with Ni at 1.45 Å beneath it as cut", "Ni, with 2 Ge at 1.25 Å beneath it as cut"]}, "method": {"name": "r²SCAN on a slab", "program": "dft", "known_error": "In our r²SCAN tests, work functions were 0.2 eV too low on average and up to 0.7 (37 faces of 16 crystals), and five elements' mean surface energies within 21% of measurement; compounds' are untested."}, "notes": ["The slab has no spin, so any moment that Ni would take up at the face is left out.", "The surface stress is rough: in our test on one face of a metal, it went from 0.8 to 1.9 N/m with the mesh and the thickness.", "The cut breaks 24.3 Ni–Ge (2.48 to 2.51 Å) and 12.2 Ge–Ge (2.80 Å) bonds per nm², for the two new faces together.", "The slab's two sides differ, so its energy and stress are their means, and any pair of numbers is in the order of the terminations.", "The slab is bare and stoichiometric. A learned potential (PET-OMat) chose its cut and starting positions, from which r²SCAN relaxed it, with its middle held. A reconstruction may have been missed, and no other thickness was tried.", "The remaining notes are on the crystal's structure and ground state.", "A real form can lie above another if it is made at high pressure or temperature. DFT can also misrank two forms, as r²SCAN puts rutile above anatase, and hcp Co above bcc."], "values": {"mean_surface_energy_J_per_m2": 1.3, "work_function_eV": [4.89, 4.36], "mean_tensile_surface_stress_averaged_over_directions_N_per_m": 2.4, "outer_atoms_move_out_from_slab_middle_A": [{"Ge": 0.02}, {"Ni": -0.12}]}, "structure": {"cell": {"a": 10.806, "b": 5.74, "c": 5.731}, "sites": [["Ni", "8d", 0.1156, 0, 0], ["Ge", "8e", 0.25, 0.2445, 0.25], ["Ge", "8f", 0, 0.1546, 0.3434]], "relaxed_in": "r²SCAN", "starting_structure": "a calculated one from the Materials Project", "slab": {"atoms": 24, "thickness_A": 10.8, "surface_cell": {"a": 5.73, "b": 5.74, "gamma": 90.0}}}, "ground_state": {"method": "r²SCAN", "program": "dft", "energy_above_hull_meV_per_atom": 89, "magnetic_order": "none"}, "notes_on_the_results": {"notes": ["Another cut of this face gives 1.13 J/m², as the mean of its two sides.", "Another cut of this face gives 1.23 J/m².", "The remaining notes are on the crystal's structure and ground state.", "Another structure of this formula, one built by analogy with a form of NiSi₂, in space group Fm-3m, lies 26 meV per atom below the crystal."]}, "run_times": {"this_property": ["The learned potential PET-OMat, first guess at the structure, which DFT may not use (12 atoms): 8 s on 4 vCPUs (Intel Xeon).", "The learned potential PET-OMat, screening and relaxations of candidate slabs, 4 runs (at most 112 atoms): from 56 s (1 face) to 4.8 min (14 faces) on 16 vCPUs (AMD EPYC), summing to 7.8 min.", "r²SCAN relaxation in a fixed cell, 6 runs (cell with vacuum): from 29 s (24 atoms, 49 k-points, 4 steps) to 2.1 min (48 atoms, 28 k-points, 6 steps) on 16 vCPUs (AMD EPYC), summing to 5.9 min.", "r²SCAN single point, 10 runs: from 18 s (12 atoms, 1,200 k-points) to 1.8 min (48 atoms, 50 k-points, cell with vacuum) on 16 vCPUs (AMD EPYC), summing to 8.0 min.", "Together these used 5.8 vCPU-hours.", "These runs were for 6 cuts of its faces together."]}}